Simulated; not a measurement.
{"formula": "NaBr", "space_group": "Fm-3m", "property": "the elastic constants, and the bulk, shear and Young's moduli, in HSE06", "method": {"name": "small strains in HSE06, starting from the crystal as relaxed in HSE06", "program": "dft", "run_in": "HSE06", "as_run": ["The DFT code strained the relaxed crystal in HSE06. Its stresses are corrected for a coarse k-mesh by runs of r²SCAN."], "in_general": "The crystal is relaxed in HSE06, with D3 dispersion if its ground state is in HSE06+D3 or has layers, chains or molecules, and strained slightly along each independent direction, in its magnetic order. Each cell's atoms are relaxed on a coarse k-mesh, and r²SCAN's change of stress on a fine one corrects for that, except in magnetic, correlated or nearly gapless insulators. The moduli are Hill's means at 0 K. The DFT code relaxes the crystal and each strained cell's atoms, and gives the stresses. Our own scripts combine them and fit the constants."}, "notes": ["The DFT code strained the relaxed crystal in HSE06. Its stresses are corrected for a coarse k-mesh by runs of r²SCAN."], "values": {"bulk_modulus_in_HSE06_in_GPa": 20, "shear_modulus_in_HSE06_in_GPa": 12, "Young's_modulus_in_HSE06_in_GPa": 30}, "structure": {"cell": {"a": 5.994}, "sites": [["Na", "4a", 0, 0, 0], ["Br", "4b", 0.5, 0.5, 0.5]], "relaxed_in": "HSE06", "starting_structure": "a measured one from the Crystallography Open Database"}, "notes_on_the_results": {"notes": ["Elastic constants in GPa (atoms relaxed under strains of about 1%): C₁₁ = 40.9, C₁₂ = 10.1, C₄₄ = 10.3.", "A polycrystal, by Hill's mean: bulk modulus 20.4 GPa, shear modulus 12.1 GPa, Young's modulus 30.3 GPa, Poisson's ratio 0.25.", "Held at the hybrid's lattice and not its own, and with its atoms relaxed, r²SCAN gives a bulk modulus of 20.1 GPa and a shear modulus of 12.7 GPa."]}, "run_times": {"this_calculation": ["r²SCAN relaxation in a fixed cell for the elastic constants, 3 runs (2 atoms, 7×7×7 k-mesh, 1 step): 3 to 4 s each on 4 vCPUs (Intel Xeon), summing to 11 s.", "HSE06 relaxation in a fixed cell for the elastic constants, 2 runs (2 atoms, 4×4×4 k-mesh, 1 step): 4 to 5 s each on 16 vCPUs (Intel Xeon).", "r²SCAN single point for the elastic constants, 4 runs (2 atoms): from 1 s (4×4×4 k-mesh) to 2 s (7×7×7 k-mesh) on 4 vCPUs (Intel Xeon), summing to 5 s.", "Together these used 3.5 vCPU-minutes."]}}